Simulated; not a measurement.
{"formula": "TlLa2AgS4", "space_group": "Cmcm", "property": "orbital make-up of the electronic states", "method": {"name": "r²SCAN+rVV10, with Löwdin's projections of the states", "program": "our DFT code", "known_error": "In our tests on 61 crystals, our DFT code and VASP agreed within 0.05 eV on a centre and 1 point on a share nine times in ten, but another choice of orbitals often changes a share by 10 to 60% of itself, and typically moves a centre by 0.1 eV, or by 0.3 for an early metal's d and 0.7 for a metal's p."}, "notes": ["Our DFT code projects the states on free atoms' orbitals, made orthogonal by Löwdin's method, and our own script averages over energy, so counts and shares are approximate.", "A shell's centre is the mean energy of the middle 80% of its filled states, over all its element's atoms, and its marks are the means around their 10% and 90% points. Its count includes its share of the bonds, so a formally empty shell has one too.", "Energies are from the valence-band top, and states are counted down to −12 eV, or −17 for Tl 6s, Tl 6p, La 5d and S 3p. A shell may have gaps between its marks, so its centre is a mean and needn't be a level. Weight in a distant band can pull a mark far out, and the centre too.", "The shares of the highest filled and the lowest empty state are means over any states that are degenerate with them. Those within 0.3 eV can differ, since a flatter band nearby can outweigh that state.", "The rest of the states lies in shells that aren't named, such as most elements' outer s, or in no orbital, as between the atoms. Most metals' empty p shells aren't projected on, so their neighbours' counts and shares take in part of that weight.", "The d shell of La is wide enough to take in part of the neighbours' states, so its weight in the filled states can be too high.", "The f shell of La is empty in the free atom, so its count is mixed in from other states, and its weight in the filled states depends much on the projection.", "r²SCAN puts the empty f levels of La too low, so their share of the lowest empty states can be too high.", "These states are calculated without spin–orbit coupling, which would split Tl 6p.", "The remaining notes are on the crystal's structure and ground state.", "r²SCAN+rVV10 puts Cu's and Ag's filled d levels too high, so such a compound's gap is typically 0.6 to 1.1 eV too narrow, and can close."], "structure": {"cell": {"a": 4.221, "b": 13.866, "c": 14.561}, "sites": [["Tl", "4c", 0, 0.1115, 0.25], ["Ag", "4c", 0, 0.837, 0.25], ["La", "8f", 0, 0.3675, 0.0648], ["S", "4a", 0, 0, 0], ["S", "4c", 0, 0.4418, 0.25], ["S", "8f", 0, 0.2655, 0.607]], "relaxed_in": "r²SCAN+rVV10", "starting_structure": "a calculated one from the Alexandria database"}, "values": {"filled_shells": {"Tl 6s": {"electrons_per_atom": 1.9, "centre_eV": -4.24, "lower_mark_eV": -5.5, "upper_mark_eV": -1.2}, "Tl 6p": {"electrons_per_atom": 0.9, "centre_eV": null, "lower_mark_eV": null, "upper_mark_eV": -1.3}, "Ag 4d": {"electrons_per_atom": 9.8, "centre_eV": -3.74, "lower_mark_eV": -4.5, "upper_mark_eV": -1.5}, "La 5d": {"electrons_per_atom": 1.8, "centre_eV": null, "lower_mark_eV": null, "upper_mark_eV": -1.4}, "La 4f": {"electrons_per_atom": 0.2, "centre_eV": -1.55, "lower_mark_eV": -4.7, "upper_mark_eV": -0.7}, "S 3p": {"electrons_per_atom": 4.7, "centre_eV": -2.2, "lower_mark_eV": -4.4, "upper_mark_eV": -0.9}}, "shares_within_0.3_eV_of_the_valence_band_top_percent": {"S 3p": 65, "Ag 4d": 16, "Tl 6s": 9, "La 4f": 3, "La 5d": 3, "Tl 6p": 1, "the rest": 3}, "shares_within_0.3_eV_of_the_conduction_band_bottom_percent": {"La 5d": 76, "La 4f": 9, "S 3p": 8, "Tl 6p": 1, "Ag 4d": 1, "the rest": 6}, "shares_of_the_highest_filled_state_percent": {"S 3p": 67, "Ag 4d": 15, "Tl 6s": 10, "La 4f": 3, "La 5d": 2, "the rest": 3}, "shares_of_the_lowest_empty_state_percent": {"La 5d": 79, "La 4f": 6, "S 3p": 5, "Tl 6p": 3, "the rest": 6}}, "ground_state": {"method": "r²SCAN+rVV10", "program": "our DFT code", "energy_above_hull_meV_per_atom": 29, "magnetic_order": "none"}, "notes_on_the_results": {"notes": ["Part of Tl 6p lies far down, among the s bands, which pull its lower mark down to −12.4 eV, and can pull its centre too, which comes out at −4.15 eV, so neither is given as a value.", "Part of La 5d lies far down, among the s bands, which pull its lower mark down to −11.8 eV, and can pull its centre too, which comes out at −3.51 eV, so neither is given as a value."]}, "run_times": {"this_property": ["Our DFT code, r²SCAN+rVV10 single point with density of states (16 atoms, 108 k-points, 784-point k-mesh for the density of states): 60 s on 16 vCPUs (Intel Xeon)."]}}